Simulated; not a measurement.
{"material": "amorphous SiO₂/largely crystalline HfO₂ with an oxide layer of Pr", "family": "dipole layers between amorphous silica and largely crystalline hafnia", "design": {"dopant": "Pr", "codopant": null, "share": 50}, "added_cations_1e14_per_cm2": {"Pr": 7.26}, "method": "Learned potentials made this structure. NEP89 quenched the two films, and PET-MAD relaxed them, and then, with every mass set to 25 u, melted the middle of the stack at 5000 K, held it at 3200 K for 4.5 ps, cooled it to 1400 K in 9 ps and then to 100 K, and relaxed it. r²SCAN in our DFT code at 500 eV (PAW, Γ point, dipole correction) then relaxed it for up to 12 steps, towards 0.12 eV/Å. Atoms tagged 0 stayed where the potentials put them, and those tagged 2 moved as one body. The undoped stacks' and crystalline oxides' values were calculated beforehand in our DFT code, with the same PAW files. A threshold shift is the vacuum step of a blank, which is the same stack with a layer of HfO₂, less this stack's. The learned potential is poor for open 4f shells, so it melted La in place of Pr, and only the DFT relaxation tells the two apart. There Pr is trivalent, with its 4f electrons held in the core, so their levels are left out of the gap.", "check_against_measurements": "This method missed its check: for six elements, differences between mean shifts were 0.32 V off, where 0.25 was allowed and predicting no change gives 0.44. That supports a large change's direction, and not its size. The other quantities are unchecked. No measured shift was compared for Pr.", "limits": "There is no silicon channel, gate metal or fixed charge, and the layer was put at the interface by hand. The potentials have no explicit long-range electrostatics. PET-MAD's energies favour large dipoles more than r²SCAN's do, so it probably exaggerates differences between layers. The slab's free faces can set its gap. The melt's height is fixed by an assumed volume for each oxide, which the added thickness mostly repeats.", "note": "This is one small glass. Its step scatters from glass to glass by 0.6 to 1.2 V, depending on the layer, so only the mean of many is a prediction. A state's shares are as our DFT code divides it among the atoms, and another division would give other shares.", "caution": "Some of these results are doubtful; see the notes after them.", "zero_of_the_shifts": "The blank only adds HfO₂ to HfO₂, which should shift nothing, yet its vacuum step lies 0.26 ± 0.05 V from that of the stack with no layer, for an unknown cause. So the zero of these shifts is unsure by about that much, and those from the blank were mostly more negative than the measured ones.", "threshold_shift_of_all_cells_V": {"mean": -0.682, "standard_error": 0.071, "cells": 128, "mean_from_the_stack_with_no_layer": -0.417}, "r2SCAN": {"vacuum_step_hafnia_less_silica_eV": -0.39, "slab_gap_eV": 4.35, "highest_filled_state_shares": {"Si": 0.0, "O": 0.95, "Hf": 0.05, "Pr": 0.0}, "lowest_empty_state_shares": {"Si": 0.09, "O": 0.49, "Hf": 0.06, "Pr": 0.35}, "threshold_shift_V": -0.231, "largest_force_left_eV_per_angstrom": 0.487, "dopants": {"Pr": {"effective_coordination_number": 5.59, "oxygen_bond_angstrom": 2.413, "share_of_its_oxygens_on_Si": 0.55, "share_of_its_oxygens_on_Hf": 0.55}}, "Si_O_Si_bridges": 41, "oxygens_on_one_Si": 14, "O_O_bonds": 0}, "structure_from_the_learned_potentials": {"cell_angstrom": [10.5, 10.5, 30.0], "elements": "Si O O Si Si O O O O Si O O O Si O Si O Si O O O O Si O Si Si Si Si O O Si O O O Si Si Si Si O O O O Si O O O Si O O O O O O O O Si O O O O O O O O O Si O Si O Si O Si O O O Hf O O Hf O Hf Hf Hf O O Hf Hf O Hf O O O Hf O Hf O O O O O Hf Hf O O Hf O Hf O O O O O O Hf Hf O O Hf O O O O O Hf O Hf O O O Hf O Hf O O O Hf Hf O O Hf O O O O O O O Pr O O O Pr Pr Pr Pr O O Pr Pr O O O O Pr", "tags": "01111010111010101101110001110011001101001000010100111111110111100010000121221121212121122221121111212221221111211112212212112222221221121211212111111111111111111111", "positions_angstrom": [[6.169, 8.598, 8.733], [8.416, 9.401, 14.597], [9.896, 3.071, 10.147], [8.981, 10.046, 11.156], [9.236, 3.175, 14.244], [3.147, 6.063, 6.974], [3.633, 5.966, 10.895], [7.966, 6.501, 6.231], [5.495, 8.472, 10.236], [5.922, 9.216, 11.649], [7.973, 3.798, 15.058], [3.481, 0.656, 8.394], [5.267, 1.482, 15.284], [1.668, 5.991, 7.664], [6.2, 7.926, 12.643], [1.436, 3.488, 6.365], [10.415, 8.135, 13.725], [9.078, 7.802, 14.549], [7.749, 8.847, 8.925], [5.266, 4.353, 15.598], [5.061, 1.19, 10.397], [1.493, 7.161, 11.822], [9.06, 3.06, 6.711], [9.16, 4.525, 7.355], [2.323, 1.757, 8.582], [0.189, 3.465, 11.541], [4.692, 5.107, 11.749], [1.995, 6.102, 10.72], [2.502, 4.258, 5.352], [5.231, 5.897, 5.574], [8.695, 7.753, 9.698], [9.518, 3.781, 12.728], [0.892, 1.212, 9.103], [1.892, 6.64, 9.144], [7.246, 6.732, 12.311], [9.438, 0.167, 14.084], [6.396, 6.218, 6.718], [1.449, 7.7, 13.362], [6.425, 4.864, 7.655], [9.197, 1.808, 7.744], [9.268, 7.292, 16.065], [5.918, 7.503, 7.574], [6.14, 3.351, 7.078], [2.119, 2.193, 7.029], [5.834, 2.175, 8.148], [2.937, 2.682, 9.801], [3.899, 4.96, 6.001], [2.402, 8.963, 13.465], [10.445, 3.09, 5.77], [4.702, 3.563, 6.329], [1.757, 6.638, 14.563], [3.838, 2.127, 12.472], [1.114, 4.773, 11.087], [1.075, 2.322, 12.198], [6.267, 5.456, 12.161], [4.108, 2.416, 10.929], [5.045, 3.751, 10.915], [8.972, 0.681, 10.043], [7.493, 2.953, 6.196], [4.088, 4.743, 13.179], [7.937, 6.887, 10.852], [9.702, 8.714, 10.532], [8.585, 1.589, 14.136], [9.209, 6.753, 8.562], [0.376, 6.528, 6.744], [5.028, 0.92, 8.812], [7.425, 9.848, 11.534], [9.854, 1.72, 9.227], [5.696, 10.062, 8.312], [9.309, 6.097, 7.114], [1.32, 4.409, 7.725], [5.414, 5.908, 16.138], [7.315, 10.136, 22.83], [5.571, 1.094, 20.745], [2.061, 2.401, 24.596], [5.565, 3.772, 23.121], [3.648, 8.745, 18.934], [2.027, 8.748, 20.995], [3.817, 6.356, 24.223], [3.88, 3.447, 18.919], [2.065, 3.771, 23.123], [1.992, 4.684, 19.057], [9.064, 9.022, 23.123], [3.835, 6.335, 16.277], [5.568, 5.21, 24.647], [5.672, 10.138, 19.294], [0.274, 7.34, 20.315], [7.313, 7.61, 22.639], [0.317, 6.357, 24.223], [0.312, 7.609, 22.639], [9.065, 7.652, 24.596], [5.512, 8.83, 20.958], [3.851, 2.187, 20.516], [5.567, 10.461, 24.646], [5.374, 4.844, 19.169], [7.493, 0.882, 19.172], [0.524, 3.047, 18.761], [9.115, 8.657, 20.964], [2.062, 7.651, 24.598], [5.555, 3.627, 20.954], [2.064, 9.021, 23.125], [7.317, 6.357, 24.222], [3.81, 7.609, 22.64], [2.197, 1.052, 20.835], [0.315, 1.108, 24.221], [0.315, 10.135, 22.833], [0.392, 2.188, 20.56], [3.646, 5.975, 18.908], [6.27, 5.757, 17.557], [8.778, 6.394, 19.782], [0.311, 2.359, 22.637], [0.496, 6.0, 18.564], [0.023, 0.431, 19.762], [0.78, 2.212, 16.809], [7.345, 7.615, 20.528], [9.065, 10.46, 24.647], [3.808, 2.359, 22.637], [7.223, 2.397, 20.48], [0.317, 4.886, 22.834], [2.066, 10.46, 24.647], [2.052, 3.562, 20.892], [5.562, 2.402, 24.592], [1.941, 6.244, 20.662], [3.709, 7.385, 20.462], [2.068, 5.209, 24.648], [3.815, 1.108, 24.221], [9.062, 2.402, 24.592], [3.815, 4.885, 22.833], [5.563, 7.652, 24.595], [9.065, 3.773, 23.121], [7.067, 3.583, 18.789], [7.316, 1.108, 24.22], [3.814, 10.135, 22.833], [9.071, 3.117, 20.95], [5.775, 0.114, 17.284], [5.564, 9.023, 23.122], [3.8, 0.824, 16.746], [7.31, 2.361, 22.636], [1.738, 0.516, 17.545], [2.035, 10.126, 19.433], [9.066, 5.211, 24.647], [7.151, 8.714, 18.879], [7.316, 4.888, 22.831], [3.866, 0.771, 18.901], [3.575, 9.579, 15.926], [1.849, 4.121, 17.055], [2.57, 1.992, 15.578], [5.644, 9.236, 14.786], [5.029, 10.079, 12.641], [9.789, 10.461, 12.494], [0.7, 8.583, 18.73], [8.877, 5.594, 17.637], [7.169, 2.112, 16.875], [2.254, 7.808, 16.749], [9.19, 9.911, 18.265], [6.125, 7.096, 15.327], [0.271, 0.339, 14.933], [2.184, 0.715, 13.439], [2.604, 4.495, 14.96], [8.28, 6.772, 13.549], [5.661, 6.34, 20.462], [9.35, 1.485, 17.075], [0.081, 3.29, 15.146], [5.806, 3.064, 13.752]]}, "structure_after_r2SCAN": {"cell_angstrom": [10.5, 10.5, 30.0], "elements": "Si O O Si Si O O O O Si O O O Si O Si O Si O O O O Si O Si Si Si Si O O Si O O O Si Si Si Si O O O O Si O O O Si O O O O O O O O Si O O O O O O O O O Si O Si O Si O Si O O O Hf O O Hf O Hf Hf Hf O O Hf Hf O Hf O O O Hf O Hf O O O O O Hf Hf O O Hf O Hf O O O O O O Hf Hf O O Hf O O O O O Hf O Hf O O O Hf O Hf O O O Hf Hf O O Hf O O O O O O O Pr O O O Pr Pr Pr Pr O O Pr Pr O O O O Pr", "tags": "01111010111010101101110001110011001101001000010100111111110111100010000121221121212121122221121111212221221111211112212212112222221221121211212111111111111111111111", "positions_angstrom": [[6.169, 8.598, 8.733], [8.454, 9.477, 14.492], [9.962, 3.044, 10.172], [8.848, 10.09, 11.086], [9.276, 3.234, 14.186], [3.147, 6.063, 6.974], [3.691, 5.981, 10.761], [7.966, 6.501, 6.231], [5.449, 8.425, 10.193], [5.808, 9.204, 11.595], [8.034, 3.887, 15.018], [3.481, 0.656, 8.394], [5.485, 1.471, 15.14], [1.668, 5.991, 7.664], [6.231, 7.962, 12.582], [1.436, 3.488, 6.365], [10.298, 8.127, 13.466], [9.047, 7.857, 14.431], [7.749, 8.847, 8.925], [5.09, 4.291, 15.412], [5.068, 1.175, 10.391], [1.553, 7.208, 11.716], [9.06, 3.06, 6.711], [9.16, 4.525, 7.355], [2.323, 1.757, 8.582], [0.299, 3.416, 11.553], [4.703, 5.106, 11.649], [2.047, 6.08, 10.682], [2.502, 4.258, 5.352], [5.231, 5.897, 5.574], [8.698, 7.755, 9.694], [9.599, 3.811, 12.688], [0.892, 1.212, 9.103], [1.892, 6.64, 9.144], [7.232, 6.735, 12.276], [9.477, 0.241, 13.966], [6.396, 6.218, 6.718], [1.291, 7.473, 13.292], [6.425, 4.864, 7.655], [9.197, 1.808, 7.744], [9.245, 7.431, 15.966], [5.918, 7.503, 7.574], [6.14, 3.351, 7.078], [2.119, 2.193, 7.029], [5.834, 2.175, 8.148], [2.958, 2.685, 9.788], [3.899, 4.96, 6.001], [2.29, 8.592, 13.85], [10.445, 3.09, 5.77], [4.702, 3.563, 6.329], [1.319, 6.254, 14.354], [3.927, 2.128, 12.458], [1.205, 4.746, 11.096], [1.175, 2.286, 12.241], [6.259, 5.466, 12.099], [4.139, 2.422, 10.913], [5.089, 3.742, 10.839], [8.881, 0.701, 9.956], [7.493, 2.953, 6.196], [4.035, 4.745, 13.028], [7.956, 6.87, 10.836], [9.64, 8.761, 10.534], [8.62, 1.66, 14.097], [9.209, 6.753, 8.562], [0.376, 6.528, 6.744], [5.028, 0.92, 8.812], [7.273, 9.945, 11.475], [9.854, 1.72, 9.227], [5.696, 10.062, 8.312], [9.309, 6.097, 7.114], [1.32, 4.409, 7.725], [5.226, 5.834, 15.965], [7.367, 9.656, 22.37], [5.698, 0.661, 20.382], [2.113, 1.92, 24.136], [5.618, 3.292, 22.661], [3.516, 8.075, 18.407], [2.084, 8.275, 20.572], [3.869, 5.875, 23.763], [4.359, 2.548, 18.19], [2.117, 3.29, 22.663], [1.851, 4.257, 18.646], [9.116, 8.542, 22.663], [3.627, 6.176, 16.067], [5.62, 4.73, 24.187], [5.849, 9.742, 18.932], [0.232, 6.882, 19.825], [7.366, 7.13, 22.179], [0.369, 5.877, 23.763], [0.364, 7.129, 22.179], [9.117, 7.171, 24.136], [5.536, 8.373, 20.491], [3.95, 1.66, 20.054], [5.619, 9.98, 24.186], [5.459, 4.314, 18.72], [7.626, 0.479, 18.823], [0.417, 2.615, 18.35], [9.14, 8.196, 20.491], [2.114, 7.17, 24.138], [5.599, 3.175, 20.5], [2.116, 8.541, 22.665], [7.369, 5.876, 23.762], [3.862, 7.129, 22.18], [2.25, 0.594, 20.417], [0.367, 0.627, 23.761], [0.367, 9.654, 22.373], [0.461, 1.696, 20.111], [3.678, 5.2, 18.64], [6.225, 5.569, 17.273], [8.749, 5.943, 19.325], [0.363, 1.878, 22.177], [0.392, 5.501, 18.133], [0.097, -0.055, 19.357], [0.843, 1.772, 16.454], [7.333, 7.121, 20.078], [9.117, 9.98, 24.187], [3.86, 1.878, 22.177], [7.327, 2.005, 20.059], [0.369, 4.406, 22.374], [2.118, 9.979, 24.187], [2.188, 3.071, 20.369], [5.614, 1.921, 24.132], [1.896, 5.814, 20.2], [3.716, 6.846, 19.976], [2.12, 4.728, 24.188], [3.868, 0.627, 23.761], [9.114, 1.921, 24.132], [3.867, 4.405, 22.373], [5.615, 7.171, 24.135], [9.117, 3.292, 22.661], [7.292, 3.263, 18.362], [7.368, 0.628, 23.76], [3.866, 9.654, 22.373], [9.152, 2.676, 20.548], [5.923, -0.147, 16.952], [5.616, 8.542, 22.662], [3.972, 0.898, 16.595], [7.363, 1.881, 22.176], [1.904, 0.192, 17.2], [2.074, 9.623, 19.06], [9.118, 4.73, 24.187], [7.202, 8.27, 18.438], [7.368, 4.407, 22.371], [3.953, 0.067, 18.643], [3.744, 9.735, 15.566], [2.13, 3.516, 16.848], [2.676, 1.764, 15.202], [5.775, 9.256, 14.73], [4.771, 9.936, 12.549], [9.678, 10.553, 12.376], [0.71, 8.135, 18.251], [8.773, 5.3, 17.094], [7.383, 1.72, 16.61], [2.296, 7.968, 16.188], [9.213, 9.377, 17.883], [5.914, 7.058, 15.195], [0.412, 0.363, 14.65], [2.475, 0.462, 13.321], [2.531, 4.31, 14.768], [8.198, 6.75, 13.568], [5.694, 5.858, 20.026], [9.47, 0.888, 16.698], [0.074, 3.274, 15.14], [5.837, 3.163, 13.667]]}, "notes_on_the_results": {"known_limit": "Where our DFT code holds a lanthanide's 4f shell in the core, it uses pslibrary's PAW files with an added f projector. That projector was set by agreement with VASP, so a repeat in VASP isn't wholly independent. "}, "run_times": ["melt and quench of 2 cells with the learned potential PET-MAD, 64 runs (164 atoms): 1,977 to 4,476 s each on 4 vCPUs (AMD EPYC, Intel Xeon).", "r²SCAN relaxation in our DFT code, 128 runs (164 atoms): 141 to 1,120 s each on 16 vCPUs (AMD EPYC, Intel Xeon).", "HSE06 single point in our DFT code, 4 runs (164 atoms): 504 to 854 s each on 16 vCPUs (AMD EPYC, Intel Xeon)."]}